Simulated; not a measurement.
{"formula": "Pr2MgPtO6", "space_group": "P2_1/c", "property": "electric field gradients and quadrupole couplings", "method": {"name": "r²SCAN", "program": "our DFT code", "known_error": "In our tests on 74 crystals, 83 quadrupole couplings of various elements lay typically 10% from the measured ones, and within 25% four times in five, though small ones can be far off."}, "notes": ["The gradients are for atoms at rest. Vzz is the tensor's principal value of largest size. A coupling is the size of eQVzz/h, for the isotope's tabulated quadrupole moment Q (Stone, IAEA, INDC(NDS)-0833, 2021). A site's number counts its element's sites in the structure's order.", "Spin–orbit coupling is left out, which can move the gradients at and beside Pt. In our tests it moved some heavy elements' by next to nothing, and Bi's in Bi₂Se₃ by over half.", "Any hyperfine field from the 4f moments of Pr is left out.", "The remaining notes are on the crystal's structure and ground state.", "Pr is calculated as trivalent, with its 4f electrons held in the core, so their moment and levels are left out. Its PAW file is pslibrary's, regenerated with an added f projector that was set by agreement with VASP.", "Pr's filled 4f level can really lie above the anions' bands, and narrow the gap greatly.", "The gap in r²SCAN is usually too narrow, unless a real 4f level lies inside it.", "With spin–orbit coupling a gap in r²SCAN is usually too narrow, so it needn't be nearer the real one than the gap without.", "The ground state's values with spin–orbit coupling are our DFT code's without it, plus the changes that VASP finds in r²SCAN, since our DFT code can't add it with our PAW files that hold 4f electrons in the core."], "caution": "Some of these results are doubtful; see the notes after them.", "structure": {"cell": {"a": 5.52, "b": 5.681, "c": 9.609, "beta": 124.99}, "sites": [["Pr", "4e", 0.2629, 0.0539, 0.7497], ["Mg", "2a", 0, 0, 0], ["Pt", "2d", 0.5, 0, 0.5], ["O", "4e", 0.1636, 0.0231, 0.2518], ["O", "4e", 0.2543, 0.7051, 0.0468], ["O", "4e", 0.3453, 0.2094, 0.0473]], "relaxed_in": "r²SCAN", "starting_structure": "a calculated one from the Materials Project"}, "values": {"sites": {"Pr": {"Vzz_1e21_V_per_m2": null}, "Mg": {"Vzz_1e21_V_per_m2": -0.21, "asymmetry": 0.55, "Vzz_axis": "towards a neighbouring O", "isotope": "25Mg", "quadrupole_coupling_size_MHz": 0.987, "highest_NQR_line_MHz": 0.281}, "Pt": {"Vzz_1e21_V_per_m2": null}, "O1": {"Vzz_1e21_V_per_m2": 10.9, "asymmetry": 0.1, "isotope": "17O", "quadrupole_coupling_size_MHz": 6.73, "highest_NQR_line_MHz": 2.02}, "O2": {"Vzz_1e21_V_per_m2": 10.8, "asymmetry": 0.19, "isotope": "17O", "quadrupole_coupling_size_MHz": 6.71, "highest_NQR_line_MHz": 2.0}, "O3": {"Vzz_1e21_V_per_m2": 11.0, "asymmetry": 0.22, "isotope": "17O", "quadrupole_coupling_size_MHz": 6.79, "highest_NQR_line_MHz": 2.02}}}, "ground_state": {"method": "r²SCAN", "program": "our DFT code", "energy_above_hull_meV_per_atom": 0, "magnetic_order_without_4f_moments": "none"}, "notes_on_the_results": {"notes": ["In 10²¹ V/m², Vzz comes out as −11.0 (asymmetry 0.19) at Pr. That isn't given as a value, since the 4f electrons are frozen as a round shell, which leaves out their own gradient.", "In 10²¹ V/m², Vzz comes out as −1.54 (asymmetry 0.81) at Pt. That isn't given as a value, since it's what is left of large parts that cancel, on which our codes have disagreed.", "Where the asymmetry is near 1, Vzz's sign and axis say little.", "The remaining notes are on the crystal's structure and ground state.", "The ground state's band edges weren't searched for again with spin–orbit coupling, so its gap with that may be too wide."]}, "run_times": {"this_property": ["Our DFT code, r²SCAN single point with electric field gradients (20 atoms, 150 k-points): 12 s on 16 vCPUs (Intel Xeon)."]}}